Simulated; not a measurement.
{"formula": "Ba2H3I", "space_group": "P-3m1", "property": "surface energy and band edges", "of": {"face": "(0 0 0 1)", "termination": "half a plane of I, with Ba at 2.56 Å beneath it as cut"}, "method": {"name": "r²SCAN on a slab, with HSE06 for the band edges that are marked so", "program": "dft", "known_error": "In our tests on ten faces, ionisation energies were on average 0.4 eV off in HSE06 and 0.8 in r²SCAN, and up to 1.1 and 1.7 too low (MgO), and seven faces' affinities 0.3 and 0.4 eV off on average, and up to 0.9 and 1.2; the surface energy is untested."}, "notes": ["The band edges are the crystal's own, and leave out the face's states in the gap.", "The cut leaves half of one plane on each side, and a face that ends in a whole plane can have very different values.", "The cut breaks 17.0 Ba–I (3.65 Å) bonds per nm², for the two new faces together.", "The slab is bare and stoichiometric. A learned potential (PET-OMat) chose its cut and starting positions, from which r²SCAN relaxed it, with its middle held. A reconstruction may have been missed.", "The values leave out spin–orbit coupling.", "The remaining notes are on the crystal's structure and ground state.", "The gap in r²SCAN is typically 20 to 30% too narrow, by our tests."], "structure": {"cell": {"a": 4.511, "c": 8.094}, "sites": [["Ba", "2d", "1/3", "2/3", 0.184], ["H", "1a", 0, 0, 0], ["H", "2d", "1/3", "2/3", 0.8564], ["I", "1b", 0, 0, 0.5]], "relaxed_in": "r²SCAN", "starting_structure": "a calculated one from the Materials Project", "slab": {"atoms": 36, "thickness_A": 24.3, "surface_cell": {"a": 4.51, "b": 7.81, "gamma": 90.0}}}, "values": {"surface_energy_J_per_m2": 0.38, "ionisation_energy_eV": 5.3, "electron_affinity_eV": 2.55, "ionisation_energy_hse06_eV": 5.59, "electron_affinity_hse06_eV": 2.43, "gap_at_face_eV": 2.58, "empty_surface_states_below_conduction_bottom_eV": 0.17, "tensile_surface_stress_averaged_over_directions_N_per_m": 0.0, "outer_atoms_move_out_from_slab_middle_A": {"I": -0.16}}, "ground_state": {"method": "r²SCAN", "program": "dft", "energy_above_hull_meV_per_atom": 0, "magnetic_order": "none"}, "run_times": {"this_property": ["The learned potential PET-OMat, first guess at the structure, which DFT may not use (6 atoms): 6 s on 4 vCPUs (AMD EPYC).", "The learned potential PET-OMat, screening and relaxations of candidate slabs, 3 runs (at most 128 atoms): from 18 s (1 face) to 3.2 min (12 faces) on 16 vCPUs, summing to 4.2 min.", "r²SCAN relaxation in a fixed cell, 6 runs (cell with vacuum): from 18 s (24 atoms, 12 k-points, 5 steps) to 40 s (72 atoms, 4 k-points, 4 steps) on 16 vCPUs (AMD EPYC), summing to 2.6 min.", "r²SCAN single point, 7 runs (cell with vacuum): from 11 s (36 atoms, 15 k-points) to 29 s (72 atoms, 9 k-points) on 16 vCPUs (AMD EPYC), summing to 2.2 min.", "r²SCAN single point, 5 runs: from 8 s (12 atoms, 45 k-points) to 25 s (24 atoms, 15 k-points, cell with vacuum) on 4 vCPUs (AMD EPYC), summing to 69 s.", "r²SCAN single point with band energies, 3 runs (cell with vacuum): from 33 s (36 atoms, 15 k-points, bands at 22 k-points) to 77 s (72 atoms, 9 k-points, bands at 14 k-points) on 16 vCPUs (AMD EPYC), summing to 2.8 min.", "r²SCAN single point with band energies (6 atoms, 75 k-points, bands at 1 k-point): 5 s on 4 vCPUs (AMD EPYC).", "HSE06 single point with band energies (6 atoms, 75 k-points, bands at 4 k-points): 10 s on 16 vCPUs (AMD EPYC).", "HSE06 single point, 3 runs (cell with vacuum): from 25 s (24 atoms, 6 k-points) to 69 s (48 atoms, 4 k-points) on 16 vCPUs (AMD EPYC), summing to 2.6 min.", "Together these used 4.0 vCPU-hours.", "These runs were for 3 cuts of its faces together."]}}